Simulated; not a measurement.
{"formula": "Cu3PSe4", "space_group": "I-42m", "property": "shifts of the vibrations at Γ with pressure", "method": {"name": "harmonic modes at Γ, from force constants by perturbation theory in r²SCAN, in cells with 1% less and more volume, with the shape and atoms relaxed", "program": "The DFT code, with our own scripts for the modes and their slopes", "known_error": "In our tests on 14 insulators without moments, half of 62 measured slopes, all under 10 cm⁻¹ per GPa, were met within 0.4, and nine in ten within 1.1."}, "notes": ["A Grüneisen parameter is −d ln ν/d ln V, and a slope is that times the frequency over the bulk modulus, both at zero pressure and 0 K.", "In our tests, two codes' Grüneisen parameters differed by up to 0.15 for lines above 170 cm⁻¹, and mostly by up to 0.4 for those from 90 to 150, and none under 90 was compared. For a line near 90 cm⁻¹ that pressure softens fast, they were −5.9 and −4.4.", "Polar modes are taken at their transverse frequencies.", "The remaining notes are on the crystal's structure and ground state.", "r²SCAN puts Cu's and Ag's filled d levels too high, so such a compound's gap is typically 0.6 to 1.1 eV too narrow, and can close."], "values": {"highest_mode_slope_cm-1_per_GPa": 6.3, "highest_mode_gruneisen_parameter": 1.28, "least_gruneisen_parameter_of_modes_from_50_cm-1": -1.5, "modes": [{"frequency_cm-1": 55, "symmetry": "E", "allowed_in": "Raman and infrared", "gruneisen_parameter": -1.5, "slope_cm-1_per_GPa": -1.2, "kinetic_energy_and_motion": "Cu 61%, Se 38%"}, {"frequency_cm-1": 71, "symmetry": "B1", "allowed_in": "Raman", "gruneisen_parameter": 0.2, "slope_cm-1_per_GPa": 0.2, "kinetic_energy_and_motion": "Cu 70%, Se 30%"}, {"frequency_cm-1": 98, "symmetry": "E", "allowed_in": "Raman and infrared", "gruneisen_parameter": 0.3, "slope_cm-1_per_GPa": 0.4, "kinetic_energy_and_motion": "Cu 51%, Se 41%"}, {"frequency_cm-1": 102, "symmetry": "B2", "allowed_in": "Raman and infrared", "gruneisen_parameter": 0.9, "slope_cm-1_per_GPa": 1.3, "kinetic_energy_and_motion": "Cu 68%, Se 24%"}, {"frequency_cm-1": 147, "symmetry": "E", "allowed_in": "Raman and infrared", "gruneisen_parameter": 2.9, "slope_cm-1_per_GPa": 5.8, "kinetic_energy_and_motion": "Cu 75%, Se 24%; stretches Cu–Se"}, {"frequency_cm-1": 162, "symmetry": "B2", "allowed_in": "Raman and infrared", "gruneisen_parameter": 2.3, "slope_cm-1_per_GPa": 5.1, "kinetic_energy_and_motion": "Cu 59%, Se 39%; stretches Cu–Se"}, {"frequency_cm-1": 179, "symmetry": "A1", "allowed_in": "Raman", "gruneisen_parameter": 1.6, "slope_cm-1_per_GPa": 4.0, "kinetic_energy_and_motion": "Se 100%"}, {"frequency_cm-1": 183, "symmetry": "A2", "allowed_in": "neither Raman nor infrared", "gruneisen_parameter": 1.65, "slope_cm-1_per_GPa": 4.2, "kinetic_energy_and_motion": "Se 100%"}, {"frequency_cm-1": 184, "symmetry": "B2", "allowed_in": "Raman and infrared", "gruneisen_parameter": 2.37, "slope_cm-1_per_GPa": 6.0, "kinetic_energy_and_motion": "Se 64%, Cu 36%; stretches Cu–Se"}, {"frequency_cm-1": 191, "symmetry": "E", "allowed_in": "Raman and infrared", "gruneisen_parameter": 2.6, "slope_cm-1_per_GPa": 6.9, "kinetic_energy_and_motion": "Se 63%, Cu 37%; stretches Cu–Se"}, {"frequency_cm-1": 194, "symmetry": "A1", "allowed_in": "Raman", "gruneisen_parameter": 1.57, "slope_cm-1_per_GPa": 4.2, "kinetic_energy_and_motion": "Se 100%"}, {"frequency_cm-1": 199, "symmetry": "E", "allowed_in": "Raman and infrared", "gruneisen_parameter": 2.39, "slope_cm-1_per_GPa": 6.6, "kinetic_energy_and_motion": "Se 60%, Cu 40%; stretches Cu–Se"}, {"frequency_cm-1": 227, "symmetry": "B1", "allowed_in": "Raman", "gruneisen_parameter": 2.01, "slope_cm-1_per_GPa": 6.3, "kinetic_energy_and_motion": "Se 70%, Cu 30%; stretches Cu–Se"}, {"frequency_cm-1": 332, "symmetry": "E", "allowed_in": "Raman and infrared", "gruneisen_parameter": 1.36, "slope_cm-1_per_GPa": 6.2, "kinetic_energy_and_motion": "P 85%; stretches P–Se"}, {"frequency_cm-1": 354, "symmetry": "B2", "allowed_in": "Raman and infrared", "gruneisen_parameter": 1.28, "slope_cm-1_per_GPa": 6.3, "kinetic_energy_and_motion": "P 84%; stretches P–Se"}], "bulk_modulus_GPa": 72, "percent_change_of_axes_for_1_percent_of_volume": {"a": 0.34, "c": 0.33}}, "structure": {"cell": {"a": 5.497, "c": 10.826}, "sites": [["Cu", "2a", 0, 0, 0], ["Cu", "4d", 0, 0.5, 0.25], ["P", "2b", 0, 0, 0.5], ["Se", "8i", 0.239, 0.239, 0.3767]], "relaxed_in": "r²SCAN", "starting_structure": "a calculated one from the Open Quantum Materials Database"}, "ground_state": {"method": "r²SCAN", "program": "dft", "energy_above_hull_meV_per_atom": 0, "magnetic_order": "none"}, "notes_on_the_results": {"notes": ["A separate calculation of its harmonic spectrum, by frozen waves, found no imaginary mode at its own wavevectors."]}, "run_times": {"this_property": ["r²SCAN relaxation in a fixed cell, 5 runs (8 atoms, 245 k-points): from 14 s (1 step) to 35 s (3 steps) on 4 vCPUs (AMD EPYC), summing to 2.0 min.", "r²SCAN DFPT Γ-point phonons with their ground state, 4 runs (8 atoms): from 28 s (245 k-points) to 2.7 min (972 k-points) on 16 vCPUs, summing to 6.5 min.", "Together these used 1.9 vCPU-hours."]}}